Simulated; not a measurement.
{"formula": "SrZr(PO4)2", "space_group": "P-1", "property": "electronic permittivity and Born charges", "method": {"name": "HSE06 perturbation theory, with the ions held, on the structure from r²SCAN", "program": "dft", "known_error": "In our tests of HSE06 on 19 crystals without moments, the electronic permittivity was typically 2% from the measured one, and at worst 35% too low."}, "notes": ["The indices and the reflectance, at normal incidence, hold well below the gap and above the vibrations, and the polarisability is by Clausius and Mossotti's relation. A single permittivity is a mean over directions, and the single index and the reflectance follow from the mean electronic permittivity. The principal indices are listed lowest first, and the birefringence is their spread.", "Tensors have x along a and y in the plane of a and b, and a Born tensor is that of the atom at its site's listed position, with a row for each direction of the field. An element's sites are numbered in the structure's order.", "The structure's stability wasn't tested in HSE06.", "The remaining notes are on the crystal's structure and ground state.", "The gap in r²SCAN is typically 20 to 30% too narrow, by our tests."], "values": {"electronic_permittivity": 2.91, "refractive_index": 1.71, "principal_refractive_indices": [1.688, 1.698, 1.73], "birefringence": 0.042, "reflectance_below_the_gap": 0.068, "electronic_polarisability_Å3_per_formula_unit": 14.5, "electronic_permittivity_tensor": [[2.97, -0.01, 0.05], [-0.01, 2.88, -0.02], [0.05, -0.02, 2.88]], "born_charges_e": [{"site": "Sr", "mean": 2.6, "tensor": [[2.4, 0.01, 0.04], [0.15, 2.99, -0.16], [0.07, 0.08, 2.41]]}, {"site": "Zr", "mean": 5.09, "tensor": [[5.19, 0.32, 0.16], [-0.15, 4.6, 0.34], [0.36, -0.55, 5.49]]}, {"site": "P1", "mean": 3.6, "tensor": [[4.27, -0.2, 0.08], [0.04, 3.52, -0.33], [-0.36, 0.03, 3.01]]}, {"site": "P2", "mean": 3.92, "tensor": [[4.18, 0.04, 0.23], [0.11, 3.53, -0.4], [0.07, 0.51, 4.06]]}, {"site": "O1", "mean": -2.06, "tensor": [[-2.67, -0.86, 0.75], [-0.59, -2.01, 0.38], [0.77, 0.39, -1.5]]}, {"site": "O2", "mean": -1.76, "tensor": [[-1.96, 0.47, -0.43], [0.31, -1.75, -0.01], [-0.46, 0.09, -1.57]]}, {"site": "O3", "mean": -1.98, "tensor": [[-1.64, 0.48, -0.13], [0.55, -1.73, -0.53], [0.03, -0.68, -2.56]]}, {"site": "O4", "mean": -1.63, "tensor": [[-1.3, -0.13, -0.01], [-0.3, -1.96, 0.53], [0.12, 0.37, -1.64]]}, {"site": "O5", "mean": -1.98, "tensor": [[-1.14, -0.12, -0.28], [-0.09, -1.33, -0.71], [-0.32, -0.96, -3.48]]}, {"site": "O6", "mean": -1.74, "tensor": [[-1.47, -0.06, -0.08], [-0.1, -2.27, 0.37], [-0.09, 0.12, -1.48]]}, {"site": "O7", "mean": -2.02, "tensor": [[-3.19, -0.81, 0.53], [-0.57, -1.76, 0.14], [0.6, 0.25, -1.12]]}, {"site": "O8", "mean": -2.03, "tensor": [[-2.67, 0.87, -0.87], [0.63, -1.81, 0.39], [-0.77, 0.36, -1.61]]}]}, "structure": {"cell": {"a": 5.143, "b": 7.753, "c": 7.911, "alpha": 92.6, "beta": 95.97, "gamma": 90.35}, "sites": [["Sr", "2i", 0.1988, 0.0241, 0.2705], ["Zr", "2i", 0.1614, 0.5268, 0.2224], ["P", "2i", 0.2847, 0.2492, 0.872], ["P", "2i", 0.2995, 0.7098, 0.6251], ["O", "2i", 0.0617, 0.6858, 0.7281], ["O", "2i", 0.0878, 0.2574, 0.7091], ["O", "2i", 0.192, 0.4175, 0.9663], ["O", "2i", 0.2387, 0.0872, 0.961], ["O", "2i", 0.2697, 0.5803, 0.4732], ["O", "2i", 0.3105, 0.8971, 0.5778], ["O", "2i", 0.4301, 0.7266, 0.1679], ["O", "2i", 0.4518, 0.3335, 0.2594]], "relaxed_in": "r²SCAN", "starting_structure": "a calculated one from the Materials Project"}, "ground_state": {"method": "r²SCAN", "program": "dft", "energy_above_hull_meV_per_atom": 5, "magnetic_order": "none"}, "run_times": {"this_property": ["HSE06 single point (24 atoms, 8 k-points): 13 s on 16 vCPUs (AMD EPYC).", "HSE06 DFPT permittivity and Born charges with their ground state (24 atoms, 8 k-points): 3.3 min on 16 vCPUs (AMD EPYC).", "Together these used 57 vCPU-minutes."]}}